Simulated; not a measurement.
{"formula": "CePaAsN2", "space_group": "I4mm", "property": "refractive index and optical absorption", "method": {"name": "r²SCAN by independent particles, moved to HSE06's gap, without excitons, local fields, phonons or spin–orbit coupling", "program": "dft", "known_error": "In our tests on 54 crystals with direct gaps over 1.2 eV, it missed the refractive index measured below the gap by 3% on average, while Abbe numbers were about a quarter too high, and absorption near the edge was often only half the measured."}, "notes": ["The onsets share the error of HSE06's gap. In our three tests on gaps that end in an empty f level, HSE06 without spin–orbit coupling lay 0 to 1.1 eV above the measured optical gap.", "The remaining notes are on the crystal's structure and ground state.", "Few compounds of Pa have been made, so a missing competing phase is likelier than usual.", "The ground state's two gaps alone don't show whether spin–orbit coupling has inverted the bands.", "With spin–orbit coupling a gap in r²SCAN is usually too narrow, unless the bands are inverted, so it needn't be nearer the real one than the gap without."], "caution": "Some of these results are doubtful; see the notes after them.", "structure": {"cell": {"a": 3.86, "c": 12.15}, "sites": [["Ce", "2a", 0, 0, 0], ["Pa", "2a", 0, 0, 0.3054], ["As", "2a", 0, 0, 0.6525], ["N", "4b", 0, 0.5, 0.3946]], "relaxed_in": "r²SCAN", "starting_structure": "a calculated one from the Alexandria database"}, "values": {"refractive_index_at_long_wavelengths": 4.31, "electronic_permittivity": 18.5, "refractive_index_at_589_nm": 3.45, "refractive_index_at_589_nm_by_polarisation": {"across c": 3.57, "along c": 3.23}, "birefringence_at_long_wavelengths": 0.481, "birefringence_at_589_nm": 0.335, "abbe_number": null, "onset_of_direct_absorption_at_1_per_μm_eV": 0.83, "onset_above_band_gap_eV": 0.14, "onset_of_direct_absorption_at_10_per_μm_eV": 1.03, "direct_absorption_at_589_nm_per_μm": 45, "efficiency_of_an_ideal_solar_cell_0.5_μm_thick_by_direct_absorption_percent": 19.9}, "ground_state": {"method": "r²SCAN", "program": "dft", "energy_above_hull_meV_per_atom": 1, "magnetic_order": "none"}, "notes_on_the_results": {"notes": ["Every transition is moved up by 0.36 eV, which makes the least direct gap 0.83 eV, as in HSE06. The band gap in HSE06 is 0.69 eV, and without phonons nothing is absorbed between the two.", "The transition across r²SCAN's least direct gap, at Γ, is weak: its Kane energy 2|p|²/m is 0.55 eV, as a mean over polarisations (0.82 across c and 0.00 along c). That is summed over the 2 transitions within about 0.03 eV of the lowest. The first transition at that point whose mean Kane energy is 1 eV or more lies 0.70 eV higher.", "Some polarisation reaches 1 per μm at 0.83 eV, and at 1.04 eV all of them do, a spread of 0.21 eV. By axis, it is first reached at 0.83 eV across c and 1.04 eV along c.", "Up to 8 eV, the mean ε₂, smoothed by 0.1 eV, has peaks of 19 at 1.7 eV and 15 at 3.1 eV.", "Light of 589 nm lies above the direct gap, so the index there is the real part of a complex one, which we haven't tested and which can change fast with the wavelength. The mean index doesn't rise from 656 nm to 486, where it is 3.79 and 3.60, so it has no Abbe number.", "Sunlight (AM1.5G) offers 60.9 mA/cm² above the band gap of 0.69 eV, of which a film 500 nm thick on a mirror, with no reflection at its front, absorbs 52.7 by direct transitions. With only the radiative loss of a perfect absorber with that gap, a film's efficiency would be 19.9%.", "If p, d or f levels of Pa form a band edge, spin–orbit coupling mixes them, which can brighten a weak or forbidden transition, though not one that parity forbids, and can shrink the spread between polarisations. r²SCAN misplaces the f levels of Ce and Pa, so the transitions from or to them are unreliable.", "Spin–orbit coupling, which is left out, narrows the least direct gap by 0.24 eV, and may move the onsets by as much. A solar cell's efficiency could be far from this one.", "The remaining notes are on the crystal's structure and ground state.", "In r²SCAN, a gap as narrow as this crystal's is often half the real one, or less."]}, "run_times": {"this_property": ["HSE06 single point with band energies (5 atoms, 147 k-points, bands at 5 k-points): 31 s on 16 vCPUs (AMD EPYC).", "HSE06 single point (5 atoms, 147 k-points): 32 s on 16 vCPUs (Intel Xeon).", "r²SCAN single point with independent-particle optics (5 atoms, 400 k-points, 200-point k-mesh for the optics, 68 bands, k·p interpolation between the k-points): 37 s on 4 vCPUs (Intel Xeon).", "r²SCAN single point with independent-particle optics (5 atoms, 400 k-points, 1 k-point for the optics, 31 empty bands): 10 s on 4 vCPUs (AMD EPYC).", "Together these used 20 vCPU-minutes."]}}